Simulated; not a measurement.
{"formula": "RhAu2Bi8", "space_group": "C2/m", "property": "electric field gradients and quadrupole couplings", "method": {"name": "r²SCAN+rVV10", "program": "dft", "known_error": "These runs use's own PAW data, which differ from the ground state's."}, "notes": ["Spin–orbit coupling is left out, which can move the gradients at and beside Au and Bi. In our tests it moved some heavy elements' by next to nothing, and Bi's in Bi₂Se₃ by over half."], "caution": "Some of these results are doubtful; see the notes after them.", "structure": {"cell": {"a": 10.306, "b": 8.99, "c": 6.893, "beta": 98.6}, "sites": [["Rh", "2a", 0, 0, 0], ["Au", "4i", 0.1407, 0, 0.4148], ["Bi", "4i", 0.271, 0, 0.0696], ["Bi", "4i", 0.3777, 0, 0.6704], ["Bi", "8j", 0.0706, 0.2105, 0.7419]], "relaxed_in": "r²SCAN+rVV10", "starting_structure": "a calculated one from the Alexandria database"}, "values": {"sites": {"Rh": {"Vzz_1e21_V_per_m2": null}, "Au": {"Vzz_1e21_V_per_m2": -13.9, "asymmetry": 0.33, "isotope": "197Au", "quadrupole_coupling_size_MHz": 184, "highest_NQR_line_MHz": 93.6}, "Bi1": {"Vzz_1e21_V_per_m2": -19.2, "asymmetry": 0.79, "Vzz_axis": "along a (towards a neighbouring Rh)", "isotope": "209Bi", "quadrupole_coupling_size_MHz": 196, "highest_NQR_line_MHz": 31.0}, "Bi2": {"Vzz_1e21_V_per_m2": 9.89, "asymmetry": 0.84, "Vzz_axis": "at 45° to its shortest bond (to Au)", "isotope": "209Bi", "quadrupole_coupling_size_MHz": 101, "highest_NQR_line_MHz": 15.8}, "Bi3": {"Vzz_1e21_V_per_m2": -41.5, "asymmetry": 0.13, "Vzz_axis": "at 17° to its shortest bond (to Rh)", "isotope": "209Bi", "quadrupole_coupling_size_MHz": 424, "highest_NQR_line_MHz": 70.5}}}, "ground_state": {"method": "r²SCAN+rVV10", "program": "dft", "energy_above_hull_meV_per_atom": 108, "magnetic_order": "none"}, "notes_on_the_results": {"notes": ["The gradients are for atoms at rest. Vzz is the tensor's principal value of largest size. A coupling is the size of eQVzz/h, for the isotope's tabulated quadrupole moment Q (Stone, IAEA, INDC(NDS)-0833, 2021, and for Bi arXiv:2503.19488). A site's number counts its element's sites in the structure's order.", "In 10²¹ V/m², Vzz comes out as −0.68 (asymmetry 0.38) at Rh. That isn't given as a value, since it changes much with the k-points.", "By Löwdin's projections in the DFT code, Bi1's p orbital along the axis of Vzz holds 1.08 electrons, and the two across it 1.03 each on average; Bi2's p orbital along the axis of Vzz holds 1.03 electrons, and the two across it 1.08 each on average; Bi3's p orbital along the axis of Vzz holds 1.14 electrons, and the two across it 0.98 each on average. These counts move charge from anions to cations, so they compare only between sites with like neighbours, and to about 0.03 electron. In our tests an imbalance of under 0.2 electron followed the gradient poorly.", "The gradient at Au is less sure than the known error says. Those of linear gold(I) were 11 to 38% too small, and those of square-planar gold(III) up to 1.9 mm/s off, most of all where the measured one is near zero.", "At Au, a coarser mesh of k-points may change the gradient by up to a quarter, or by 0.04 × 10²¹ V/m² where it is small.", "Where the asymmetry is near 1, Vzz's sign and axis say little.", "The remaining notes are on the crystal's structure and ground state.", "Spin–orbit coupling takes the ground state's density of states at the Fermi level from 0.47 to 0.58 per eV per atom."]}, "run_times": {"this_property": ["r²SCAN+rVV10 single point with electric field gradients (11 atoms, 648 k-points): 28 s on 16 vCPUs (Intel Xeon).", "r²SCAN+rVV10 single point with electric field gradients on a coarser k-mesh as a check (11 atoms, 288 k-points): 62 s on 4 vCPUs (Intel Xeon).", "r²SCAN+rVV10 single point (11 atoms, 288 k-points): 18 s on 16 vCPUs (AMD EPYC).", "Together these used 16 vCPU-minutes."]}}